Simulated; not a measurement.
{"material": "amorphous Si₉₄La₆ oxide", "nominal_atomic_percent": {"La": 2.02, "O": 66.33, "Si": 31.65}, "how_its_cells_were_made": "The learned potential PET-MAD-S 1.6 cooled 6 melts of about 101 atoms (starting temperature 4400 to 4500 K) at 96 to 99 K/ps, with its pressure corrected to DFT's, to 45% of their starting temperature, and then to 300 K in a few ps. VASP, in r²SCAN+rVV10 without spin, then relaxed each glass's atoms and volume at 0 K. Springs kept the hot anions from pairing. So fast a quench leaves more disorder than a real glass has, and the composition may really crystallise or unmix.", "cell": "Number 5 of 6. One cell's values scatter about the glass's.", "atoms_in_the_cell": {"La": 2, "O": 67, "Si": 32}, "structure": {"method": "A learned potential's quench, last relaxed in r²SCAN+rVV10 by our DFT code.", "cubic_cell_side_angstrom": 11.486, "positions_angstrom": {"La": [[8.1, 4.78, 2.21], [1.32, 10.81, 10.04]], "O": [[1.51, 1.13, 2.53], [2.39, 5.01, 7.16], [3.31, 8.01, 1.8], [0.78, 3.65, 2.75], [1.94, 3.51, 0.38], [10.17, 8.92, 0.54], [5.41, 9.29, 6.78], [10.93, 2.24, 6.75], [10.78, 6.97, 10.43], [8.1, 6.44, 6.83], [2.11, 8.2, 8.5], [4.23, 7.86, 10.05], [0.88, 7.03, 6.47], [11.42, 4.78, 7.89], [9.15, 5.42, 9.21], [6.68, 2.64, 6.32], [10.47, 11.2, 6.13], [2.14, 10.46, 3.96], [10.7, 2.01, 1.5], [5.29, 3.2, 4.11], [5.21, 6.77, 7.81], [5.88, 4.87, 2.13], [11.27, 4.44, 10.61], [6.61, 0.23, 2.26], [6.86, 4.71, 8.31], [3.4, 7.75, 6.17], [8.26, 7.13, 4.23], [6.03, 11.0, 4.81], [1.85, 7.94, 11.16], [1.54, 9.61, 6.39], [0.65, 8.01, 2.04], [4.72, 9.94, 2.88], [7.22, 4.85, 4.87], [7.51, 1.71, 8.75], [3.36, 4.04, 2.58], [8.43, 9.99, 7.81], [6.24, 9.47, 9.47], [2.43, 5.89, 9.68], [5.95, 7.18, 5.36], [5.1, 4.67, 6.32], [7.74, 2.61, 2.02], [1.33, 0.68, 5.81], [0.39, 1.91, 10.51], [7.26, 9.35, 3.14], [10.99, 1.68, 4.17], [8.68, 8.5, 9.93], [11.11, 11.3, 11.48], [9.09, 4.06, 6.95], [3.6, 10.38, 9.68], [4.93, 9.62, 0.32], [9.29, 1.8, 10.77], [0.06, 10.47, 2.4], [8.19, 0.62, 6.36], [3.67, 11.11, 6.0], [5.12, 2.32, 1.67], [1.96, 3.39, 9.26], [5.79, 0.35, 7.3], [4.36, 4.4, 8.8], [8.64, 9.56, 5.32], [2.58, 10.48, 1.36], [1.81, 5.83, 1.46], [9.85, 8.7, 3.11], [6.74, 1.41, 11.33], [0.04, 4.59, 5.56], [8.18, 11.06, 10.16], [11.19, 9.4, 9.54], [9.16, 5.39, 0.37]], "Si": [[7.37, 6.41, 5.37], [2.78, 4.65, 8.71], [5.39, 5.15, 7.84], [1.57, 11.01, 2.55], [10.9, 9.05, 1.95], [10.06, 5.53, 10.56], [7.84, 9.73, 9.32], [6.6, 1.65, 1.46], [0.23, 2.12, 2.76], [2.0, 8.14, 6.89], [4.93, 3.67, 2.57], [3.92, 9.5, 1.56], [10.24, 8.5, 10.45], [6.06, 3.77, 5.38], [2.69, 7.47, 9.84], [1.91, 7.41, 1.24], [8.94, 10.68, 6.44], [8.51, 8.74, 3.95], [0.89, 5.44, 6.71], [7.05, 1.36, 7.23], [1.98, 4.27, 1.81], [10.66, 1.32, 0.01], [8.34, 5.19, 7.88], [7.9, 1.15, 10.24], [11.25, 1.07, 5.68], [2.18, 10.82, 5.53], [4.77, 9.42, 10.18], [6.17, 10.54, 3.25], [4.98, 7.75, 6.54], [0.99, 3.4, 10.56], [10.66, 3.83, 6.78], [5.23, 10.79, 6.2]]}}, "density": {"method": "The volume that VASP's r²SCAN+rVV10 gave after the learned potential's quench.", "known_error": "It was 4% from the measured density (root mean square) in 45 oxide glasses and dense films.", "g_per_cm3": 2.46}, "thermal_conductivity": {"method": "Calculated by the harmonic theory of Allen and Feldman, in r²SCAN+rVV10 without spin, by our plane-wave PAW DFT code. That relaxed the cell's atoms again at its volume, to 0.003 eV/Å, and found its force constants by perturbation theory, at 500 eV and Γ. They were interpolated to 4×4×4 wavevectors, with the long-ranged forces of the Born charges. A mode's diffusivity sums its couplings to the others by the heat flux, and we gave that sum's delta function a Gaussian's standard deviation of 1.5 meV, which is four spacings of the lower half of the modes. The modes have Bose–Einstein statistics, and the structure is frozen at every temperature. Anharmonicity, the long free paths of sound waves, any electrons' heat and a film's interfaces are left out.", "known_error": "It usually reads low, and it failed its check on films. For about 55 bulk oxide glasses at room temperature, it gave a median 0.8 of the measured value, and 0.65 to 1.1 for eight in ten. About a quarter of those were measured as diffusivities, which we multiplied by our own heat capacities. For 19 oxide and nitride films the median was 0.8 too, but that range was 0.5 to 1.6, and it predicted the changes between one laboratory's films no better than assuming none. In–Zn and In–Ga–Zn oxides read 0.45 to 0.75, and no oxide of Hf or Zr could be checked. Other temperatures are nearly unchecked, and the cold values can be much lower still, as Si₃N₄'s was at 100 K.", "at_300_k_w_per_m_k": 0.9, "along_x_y_and_z_at_300_k_w_per_m_k": [0.968, 0.868, 0.865], "by_temperature_w_per_m_k": {"100 K": 0.436, "150 K": 0.613, "200 K": 0.738, "250 K": 0.83, "300 K": 0.9, "400 K": 0.996, "500 K": 1.06, "600 K": 1.1}}, "dielectric_response": {"method": "Perturbation theory in r²SCAN+rVV10 by our DFT code, on a shifted 2×2×2 mesh, with the ions' part from the harmonic modes at Γ. One soft mode can dominate that part in a cell.", "known_error": "These weren't themselves checked against measurements. In 356 oxide cells both constants were a median 2% above those of a method in VASP, whose static constant erred by about 25% against measured oxides. That one was 1.6 to 1.8 times too high for five of nine films with much La or Zr, and only 0.4 to 0.6 of the four highest measured constants, those of Nb₂O₅, SrTa₂O₆, LaLuO₃ and a bismuth borate.", "electronic_dielectric_constant": 2.24, "static_dielectric_constant": 4.78, "mean_born_charges_e": {"La": 3.57, "O": -1.65, "Si": 3.23}}, "run_times": ["r²SCAN+rVV10 relaxation, perturbation theory with a field and Allen–Feldman sums in our DFT code (101 atoms): 501 s on 16 vCPUs (AMD EPYC)."]}